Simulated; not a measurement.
{"material": "amorphous Sc₀.₇Ca₀.₃O₁.₃₅ on Si", "family": "amorphous insulators on silicon, germanium and other cubic channels", "design": {"channel": "Si", "host": "Sc", "guest": "Ca", "share": 0.3, "nitrogen": 0}, "what": "one cell of amorphous Sc₀.₇Ca₀.₃O₁.₃₅", "formula": "Ca14Sc32O62", "method": "Quenched from the melt with the learned potential PET-MAD, which also gave the vibrations, and relaxed with its cell in r²SCAN (our DFT code). The gap with vibrations is from one snapshot, so its difference from the gap at rest is noisy. A gap is at Γ. It passes over one filled level for every 20 anions, and up to as many empty ones that are spread over fewer than ten atoms. Our DFT code is version 0.2.0, and VASP is version 6.6.1, in our patched build r10. PET-MAD gives forces in two ways, as the gradient of its energy and by a quicker direct prediction, which needn't agree with it. This cell was quenched with the gradient, and the glasses in the method's own check against measurements with the direct forces. The optical permittivity is from r²SCAN in VASP.", "check_against_measurements": {"summary": "This method failed its check, against internal photoemission from one group on 12 channels and photoemission from seven groups on silicon. Between channels, a change in the insulator's conduction edge over the channel's valence edge was 0.68 eV off (root mean square), where 0.5 was allowed and predicting no change gives 0.70. A change of insulator was 0.69 eV off for electrons, against 0.64, and 0.87 for holes, against 0.92. Without silica, both were about twice as far off as predicting no change. Against internal photoemission, the conduction edges of insulators other than silica lay 0.5 eV too low on silicon, on average, and 0.5 eV too high on germanium. Barriers for holes were 0.7 eV too high on average, and Al₂O₃'s and HfO₂'s on silicon 0.9 to 2.3 eV too high. Nine of the alloy channels weren't compared, SiGe among them. The channel's gap, which the barrier for electrons subtracts, is unchecked, as are the density, the permittivity and the bonds.", "properties": {}}, "caveats": ["By our own rule, a cell is partly crystallised if its cations' strongest Bragg peak is over half a perfect crystal's. Glassy ones have 0.15 to 0.4 of it, and some lie between.", "The hybrid's gaps of these glasses can miss those of real films by about 2 eV either way. Silica's is 9.9 eV against a measured 8.9 (Afanas'ev and Stesmans, 2000)."], "quench_ps": 13.8, "partly_crystallised": false, "density_g_cm3": 3.482, "optical_permittivity_zz": 3.919, "gap_ev": {"r2scan": 4.338, "hse06": 5.404, "dielectric_dependent_pbe0": 6.199, "dielectric_dependent_pbe0_with_vibrations": 5.881}, "cations": {"Ca": {"anions_around": 6.286, "median_bond_angstrom": 2.385}, "Sc": {"anions_around": 5.625, "median_bond_angstrom": 2.108}}, "largest_force_left_ev_angstrom": 0.119, "structure_from_learned_potential": {"lattice_angstrom": [[11.316, 0.0, 0.0], [0.0, 11.316, 0.0], [0.0, 0.0, 11.316]], "sites_fractional": [["O", 0.6134, 0.785, 0.1534], ["Ca", 0.6494, 0.7428, 0.9586], ["O", 0.9277, 0.9121, 0.1905], ["O", 0.461, 0.4238, 0.8337], ["Sc", 0.9871, 0.4173, 0.5395], ["Ca", 0.289, 0.382, 0.2929], ["O", 0.9677, 0.6081, 0.8736], ["Sc", 0.3133, 0.0499, 0.6891], ["Ca", 0.211, 0.5665, 0.4961], ["O", 0.3499, 0.5801, 0.3523], ["O", 0.3247, 0.1789, 0.312], ["Sc", 0.7527, 0.5298, 0.1266], ["Sc", 0.1186, 0.8667, 0.837], ["Sc", 0.7266, 0.1725, 0.1824], ["O", 0.3602, 0.9262, 0.5552], ["O", 0.1908, 0.9472, 0.2485], ["Sc", 0.2688, 0.7954, 0.623], ["Sc", 0.4791, 0.4647, 0.472], ["O", 0.604, 0.8052, 0.6077], ["O", 0.7047, 0.1715, 0.3526], ["O", 0.6774, 0.027, 0.5893], ["O", 0.8086, 0.6993, 0.0741], ["O", 0.064, 0.3385, 0.9211], ["O", 0.9991, 0.2383, 0.6218], ["O", 0.9082, 0.4445, 0.7024], ["Sc", 0.2097, 0.3792, 0.0312], ["Sc", 0.6406, 0.3968, 0.8645], ["O", 0.8103, 0.3793, 0.9178], ["O", 0.5058, 0.3921, 0.3038], ["O", 0.9062, 0.38, 0.3891], ["O", 0.4641, 0.6924, 0.8603], ["O", 0.4287, 0.9221, 0.3202], ["O", 0.0775, 0.7138, 0.189], ["Sc", 0.8336, 0.5892, 0.7623], ["Sc", 0.5875, 0.1775, 0.6218], ["Sc", 0.301, 0.0265, 0.4018], ["Sc", 0.0932, 0.8981, 0.0973], ["O", 0.1167, 0.3635, 0.1772], ["O", 0.9842, 0.8435, 0.9564], ["O", 0.4738, 0.0988, 0.4911], ["Sc", 0.867, 0.2763, 0.7681], ["O", 0.3055, 0.8857, 0.7825], ["Sc", 0.9767, 0.6765, 0.0367], ["Sc", 0.7541, 0.8928, 0.6874], ["O", 0.532, 0.1707, 0.1841], ["O", 0.713, 0.909, 0.8537], ["O", 0.9327, 0.1508, 0.8676], ["O", 0.5859, 0.5198, 0.0459], ["Sc", 0.0357, 0.8904, 0.3405], ["Ca", 0.8762, 0.009, 0.0003], ["O", 0.6928, 0.2706, 0.7386], ["Sc", 0.5329, 0.344, 0.1216], ["Sc", 0.7839, 0.8003, 0.2294], ["Ca", 0.5931, 0.0566, 0.9247], ["O", 0.2607, 0.2297, 0.7474], ["O", 0.9271, 0.5019, 0.1094], ["Sc", 0.4126, 0.5567, 0.9784], ["Sc", 0.3706, 0.8211, 0.9488], ["O", 0.2804, 0.224, 0.981], ["Ca", 0.3221, 0.4958, 0.727], ["O", 0.0084, 0.5901, 0.4917], ["O", 0.1492, 0.805, 0.4671], ["Sc", 0.555, 0.9414, 0.1897], ["Sc", 0.038, 0.0681, 0.5938], ["O", 0.5754, 0.3119, 0.506], ["O", 0.3445, 0.3962, 0.5516], ["O", 0.8908, 0.8011, 0.4001], ["Sc", 0.0727, 0.483, 0.8171], ["Ca", 0.7178, 0.3824, 0.3754], ["O", 0.5985, 0.5647, 0.5469], ["O", 0.7248, 0.6001, 0.2873], ["Ca", 0.0217, 0.2321, 0.3092], ["O", 0.005, 0.0513, 0.4124], ["O", 0.8298, 0.7203, 0.6485], ["O", 0.1106, 0.7527, 0.7003], ["Sc", 0.5413, 0.6627, 0.6874], ["Ca", 0.273, 0.7501, 0.2508], ["Sc", 0.537, 0.9294, 0.4861], ["Ca", 0.0104, 0.5279, 0.2879], ["Ca", 0.515, 0.6218, 0.2292], ["Ca", 0.7268, 0.6957, 0.4717], ["O", 0.367, 0.6512, 0.6183], ["O", 0.5605, 0.26, 0.9608], ["O", 0.2316, 0.514, 0.9082], ["Sc", 0.1167, 0.1595, 0.877], ["Ca", 0.3092, 0.0871, 0.1244], ["O", 0.3688, 0.4237, 0.1002], ["O", 0.1211, 0.0468, 0.0102], ["Sc", 0.4048, 0.2555, 0.8583], ["O", 0.9168, 0.939, 0.6167], ["O", 0.7143, 0.3553, 0.1662], ["O", 0.6988, 0.0172, 0.0995], ["O", 0.6674, 0.5794, 0.806], ["Ca", 0.8057, 0.0155, 0.4343], ["Sc", 0.2066, 0.2901, 0.5816], ["O", 0.1425, 0.4516, 0.6603], ["O", 0.6671, 0.8885, 0.3569], ["O", 0.2129, 0.1113, 0.5419], ["Sc", 0.5109, 0.209, 0.3594], ["O", 0.205, 0.813, 0.9878], ["O", 0.9003, 0.1906, 0.1403], ["Sc", 0.989, 0.7569, 0.5627], ["Sc", 0.9277, 0.3339, 0.0443], ["O", 0.1371, 0.3738, 0.4332], ["O", 0.4721, 0.1199, 0.7585], ["O", 0.3874, 0.6906, 0.0896], ["O", 0.13, 0.0278, 0.7499], ["O", 0.4492, 0.9578, 0.034]]}, "structure_after_r2scan": {"lattice_angstrom": [[11.685, -0.132, -0.254], [-0.132, 10.959, -0.167], [-0.254, -0.167, 11.151]], "sites_fractional": [["O", 0.6406, 0.8482, 0.147], ["Ca", 0.6476, 0.7605, 0.959], ["O", 0.9222, 0.9165, 0.1982], ["O", 0.4705, 0.4301, 0.8134], ["Sc", 0.9784, 0.3704, 0.5465], ["Ca", 0.2946, 0.384, 0.2705], ["O", 0.9829, 0.603, 0.8923], ["Sc", 0.3328, 0.0407, 0.6697], ["Ca", 0.1761, 0.5499, 0.47], ["O", 0.3417, 0.6111, 0.3297], ["O", 0.3046, 0.1843, 0.351], ["Sc", 0.7441, 0.5362, 0.1295], ["Sc", 0.1033, 0.8614, 0.8148], ["Sc", 0.7655, 0.2088, 0.2164], ["O", 0.3738, 0.8893, 0.5387], ["O", 0.1752, 0.9562, 0.2753], ["Sc", 0.2698, 0.7687, 0.6148], ["Sc", 0.4418, 0.528, 0.4476], ["O", 0.6202, 0.7975, 0.6369], ["O", 0.6568, 0.1112, 0.3239], ["O", 0.692, 0.0233, 0.6062], ["O", 0.8016, 0.7063, 0.0756], ["O", 0.0724, 0.3529, 0.8976], ["O", 0.9396, 0.198, 0.6335], ["O", 0.9137, 0.4387, 0.7026], ["Sc", 0.2189, 0.3929, 0.0048], ["Sc", 0.6361, 0.4054, 0.8791], ["O", 0.8126, 0.4098, 0.9193], ["O", 0.4962, 0.3946, 0.3214], ["O", 0.8531, 0.315, 0.4081], ["O", 0.4725, 0.7088, 0.8491], ["O", 0.4205, 0.9316, 0.2722], ["O", 0.0822, 0.7394, 0.1804], ["Sc", 0.8385, 0.5699, 0.7917], ["Sc", 0.5889, 0.1689, 0.6374], ["Sc", 0.3117, 0.001, 0.3951], ["Sc", 0.0919, 0.9133, 0.1014], ["O", 0.1273, 0.3865, 0.1485], ["O", 0.9987, 0.8542, 0.9537], ["O", 0.4631, 0.0903, 0.512], ["Sc", 0.8605, 0.2765, 0.7826], ["O", 0.2869, 0.8801, 0.7628], ["Sc", 0.9664, 0.6773, 0.0544], ["Sc", 0.7787, 0.8806, 0.7017], ["O", 0.4771, 0.182, 0.1867], ["O", 0.7396, 0.9167, 0.8644], ["O", 0.9237, 0.1756, 0.9139], ["O", 0.5899, 0.5219, 0.0326], ["Sc", 0.0265, 0.8716, 0.3504], ["Ca", 0.8646, 0.0039, 0.0122], ["O", 0.6895, 0.2521, 0.7704], ["Sc", 0.5253, 0.3504, 0.1319], ["Sc", 0.7803, 0.8039, 0.2454], ["Ca", 0.6193, 0.0832, 0.9089], ["O", 0.3156, 0.2389, 0.6864], ["O", 0.9164, 0.5105, 0.1261], ["Sc", 0.4235, 0.5656, 0.9622], ["Sc", 0.3783, 0.8426, 0.9348], ["O", 0.2737, 0.2224, 0.9536], ["Ca", 0.3221, 0.4512, 0.692], ["O", 0.9854, 0.546, 0.4783], ["O", 0.1359, 0.7727, 0.4793], ["Sc", 0.5694, 0.0113, 0.1787], ["Sc", 0.0391, 0.0501, 0.6067], ["O", 0.6191, 0.2728, 0.506], ["O", 0.3244, 0.4078, 0.4859], ["O", 0.8906, 0.7798, 0.4108], ["Sc", 0.0922, 0.5128, 0.7882], ["Ca", 0.6881, 0.424, 0.4027], ["O", 0.5935, 0.5567, 0.534], ["O", 0.7081, 0.6209, 0.2832], ["Ca", 0.0707, 0.1525, 0.276], ["O", 0.9826, 0.0345, 0.4309], ["O", 0.8376, 0.6989, 0.664], ["O", 0.1196, 0.6937, 0.7056], ["Sc", 0.5459, 0.6447, 0.6944], ["Ca", 0.2715, 0.7581, 0.2104], ["Sc", 0.5562, 0.9173, 0.5137], ["Ca", 0.9768, 0.4275, 0.2931], ["Ca", 0.5225, 0.7277, 0.2433], ["Ca", 0.7272, 0.6931, 0.4855], ["O", 0.3743, 0.626, 0.6031], ["O", 0.5485, 0.2709, 0.966], ["O", 0.2524, 0.5212, 0.8796], ["Sc", 0.1016, 0.1605, 0.9091], ["Ca", 0.318, 0.0767, 0.1055], ["O", 0.3734, 0.4326, 0.0865], ["O", 0.1059, 0.0939, 0.0742], ["Sc", 0.4088, 0.2509, 0.85], ["O", 0.9661, 0.8964, 0.6699], ["O", 0.696, 0.368, 0.194], ["O", 0.7087, 0.0917, 0.0898], ["O", 0.6706, 0.5816, 0.8082], ["Ca", 0.8043, 0.1275, 0.4761], ["Sc", 0.2357, 0.2546, 0.5139], ["O", 0.1371, 0.4223, 0.6354], ["O", 0.6382, 0.838, 0.3868], ["O", 0.2047, 0.0678, 0.5396], ["Sc", 0.5041, 0.2076, 0.3734], ["O", 0.2304, 0.8848, 0.0069], ["O", 0.9238, 0.2462, 0.1716], ["Sc", 0.9855, 0.7188, 0.5674], ["Sc", 0.9529, 0.3531, 0.0323], ["O", 0.1029, 0.3211, 0.4128], ["O", 0.4765, 0.1008, 0.767], ["O", 0.4018, 0.7128, 0.0697], ["O", 0.1265, 0.0433, 0.7772], ["O", 0.4735, 0.9796, 0.008]]}, "run_times": ["r²SCAN and HSE06 on the channel's crystal in our DFT code (8 atoms): 26 s on 16 vCPUs (Intel Xeon).", "melt and quench of the insulator on the channel with PET-MAD, 10 runs (224 atoms): 465 to 1,278 s each on 16 vCPUs (AMD EPYC, Intel Xeon).", "r²SCAN relaxation of the stack in our DFT code, 10 runs (224 atoms): 118 to 238 s each on 16 vCPUs (AMD EPYC, Intel Xeon).", "melt, quench and vibrations of the glass with PET-MAD, on its energy's gradient, 6 runs (108 atoms): 5,181 to 5,277 s each on 4 vCPUs (AMD EPYC).", "r²SCAN relaxation of the glass in our DFT code, 6 runs (108 atoms): 144 to 1,000 s each on 16 vCPUs (AMD EPYC, Intel Xeon).", "levels of the glass in our DFT code, once with HSE06 and twice with dielectric-dependent PBE0, 6 runs (108 atoms): 288 to 733 s each on 16 vCPUs (AMD EPYC, Intel Xeon)."]}